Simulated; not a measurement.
{"formula": "BaBi5", "space_group": "Cmmm", "property": "Bader charges", "method": {"name": "r²SCAN+rVV10, with Bader's analysis of the density", "program": "our DFT code", "known_error": "In our tests on over 100 crystals, our DFT code's and VASP's mean charges of an element differed by 0.01 e in the median, and by about 0.3 e at most, in perchlorates, where our DFT code's match a calculation with all the electrons."}, "notes": ["Sites are numbered by element in the order of the structure's list, and are given only where an element's atoms differ by 0.05 e or more.", "A Bader charge is not an oxidation state: in a salt it's usually smaller, and in an alloy it also counts how the atoms share the space.", "Our own script averages the atoms' charges, and gives any maximum of the density on a bond between two like atoms of a non-metal or metalloid to those atoms.", "Electrons between the atoms, as in an electride, count as an atom's unless the density has a maximum there.", "The values leave out spin–orbit coupling."], "values": {"mean_charges_e": {"Ba": 1.2, "Bi": -0.24}, "charges_of_unlike_sites_e": {"Bi1": -0.67, "Bi2": -0.19, "Bi3": -0.08}, "mean_basin_volumes_Å3": {"Ba": 28.3, "Bi": 34.6}}, "structure": {"cell": {"a": 5.601, "b": 16.189, "c": 4.446}, "sites": [["Ba", "2a", 0, 0, 0], ["Bi", "2c", 0.5, 0, 0.5], ["Bi", "4i", 0, 0.3486, 0], ["Bi", "4j", 0, 0.1985, 0.5]], "relaxed_in": "r²SCAN+rVV10", "starting_structure": "a calculated one from the Alexandria database"}, "ground_state": {"method": "r²SCAN+rVV10", "program": "our DFT code", "energy_above_hull_meV_per_atom": 104, "magnetic_order": "none"}, "notes_on_the_results": {"notes": ["The remaining notes are on the crystal's structure and ground state.", "Another structure of this formula, one from Alexandria in space group Immm, lies 46 meV per atom below the crystal."]}, "run_times": {"this_property": ["Our DFT code, r²SCAN+rVV10 single point with Bader charges (6 atoms, 432 k-points): 34 s on 4 vCPUs (Intel Xeon)."]}}